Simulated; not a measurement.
{"material": "CaHfO₃/CaHf₀.₇₅Ti₀.₂₅O₃ on CaHfO₃(001)", "family": "junctions of perovskite oxides", "design": {"substrate": "CaHfO3", "face": "001", "first": "CaHfO3", "second": "CaHf0.75Ti0.25O3"}, "junction": "CaHfO₃/CaHf₀.₇₅Ti₀.₂₅O₃ on CaHfO₃(001)", "structure": "perovskite", "substrate": "CaHfO₃", "face": "(001)", "method": {"program": "dft", "version": "0.2.0 for most permittivities and relaxations of superlattices", "settings": "PAW at 520 eV. Each layer is relaxed in r²SCAN as a strained bulk crystal. Its band edges are those of a dielectric-dependent hybrid, which is PBE0 with its share of exact exchange set once to the inverse of the layer's electronic permittivity in r²SCAN. r²SCAN adds the shifts from a finer k-mesh and from spin–orbit coupling. The potentials at the atoms of an r²SCAN superlattice line up the two layers, whose middles are held while the interfaces relax, and the barriers are the mean of its two interfaces'."}, "check_against_measurements": {"summary": "The barrier for holes was compared with five measured junctions (Schafranek et al., 2011; Treske et al., 2015; Baniecki et al., 2017; Kim et al., 2019; Hoffmann et al., 2026), which are too few for a verdict. Two of the five are photoemission values that their authors think 0.3 and 0.4 eV too small, and two more junctions were left out since laboratories disagree. Its mean error was 0.58 eV in a value, more than the measured values' mean size of 0.34 eV, and 0.43 eV in a change between two junctions, which beats predicting no change (0.73 eV) only through one of the five. Two barriers calculated as 1.1 eV were measured as 0.16 and 0.30 eV, and one calculated as −0.54 eV as 0.15 eV. HSE06, which hadn't been chosen beforehand, did better on the same five, with 0.37 eV in a value and 0.16 eV in a change. The barrier for electrons did worse than predicting no change, with a mean error of 1.2 eV on six junctions, whose values were derived from valence offsets and gaps, or from tunnelling fits that their authors call underestimates (Kim et al., 2017 and 2019; Cho et al., 2021). Alloys and the gaps are unchecked.", "properties": {"barrier for holes": {"bar": "missed, with too few cases, an error in a change of 0.43 eV, against a bar of 0.35 and 0.73 for predicting no change, and an error in a value of 0.58 eV, against a bar of 0.17", "least_change_taken_as_resolved": "0.75 eV"}}, "failed": {"barrier for electrons": "an error in a change of 0.83 eV, against a bar of 0.13 and 0.27 for predicting no change"}}, "warnings": "An alloy is one small ordered cell, the interfaces are undoped, and the atoms don't vibrate. Whether a layer could be grown, or would relax its strain, separate or take another structure, is untested. Each bulk layer keeps a centre of inversion, so a ferroelectric is calculated unpolarised. The superlattice's free planes can polarise. In five junctions with a titanate, barring their moves in the plane changed the r²SCAN line-up by up to 0.05 eV. Relaxed in the DFT code's r²SCAN, eleven alloys' lattice constants lay from 0.1% below to 0.8% above the interpolated ones, so an alloy's strains can be out by that much. Two B cations in equal amounts are in rock-salt order, whose gap may be far from a random alloy's. The layers share an AO plane at one interface and a BO₂ plane at the other, and the barriers are the mean of the two. Those planes leave no charge even where the cations' valences differ, so any electron gas is left out.", "definitions": "The barrier for electrons is the second layer's conduction edge less the first's, and that for holes is the first's valence edge less the second's. Of the four methods, the last is the result, and the only one that the check against measurements speaks of. The substrate only sets the lattice in the plane. Strain is positive under tension, against a lattice that in an alloy is interpolated linearly between calculated ones.", "barriers_from_the_first_layer_into_the_second_eV": {"r²SCAN": {"electrons": -1.566, "holes": -0.057}, "HSE06": {"electrons": -1.464, "holes": -0.073}, "dielectric-dependent hybrid": {"electrons": -1.541, "holes": -0.189}, "that hybrid with spin–orbit coupling": {"electrons": -1.515, "holes": -0.172}}, "calculated_alignment": "straddling (type I)", "layers": [{"material": "CaHfO₃", "is_an_ordered_model_of_an_alloy": false, "strains_along_the_cell_vectors_in_the_plane_percent": [0.0, 0.0], "principal_strains_in_the_plane_percent": [0.0, 0.0], "strain_along_the_growth_percent": -0.04, "mean_bonds_A": {"Hf–O": 2.082}, "mean_B_O_B_angles_degrees": {"in the plane": 147.2, "across the plane": 145.7}, "electronic_permittivity_r2scan": 4.09, "share_of_exact_exchange": 0.245, "orbitals_of_the_edges_r2scan": {"valence": {"O 2p": 0.982, "Hf 5p": 0.007, "Hf 4f": 0.009}, "conduction": {"O 2p": 0.034, "Hf 5d": 0.966}}, "gap_eV": {"r²SCAN": 4.946, "HSE06": 6.06, "dielectric-dependent hybrid": 6.765, "that hybrid with spin–orbit coupling": 6.698}, "structure_before_relaxing_A": {"symbols": ["O", "O", "O", "O", "O", "O", "O", "O", "O", "O", "O", "O", "Hf", "Hf", "Hf", "Hf", "Ca", "Ca", "Ca", "Ca"], "cell": [[5.641, 0.0, 0.0], [0.0, 5.641, 0.0], [0.0, 0.0, 7.977]], "positions": [[1.269225, 1.551275, -0.199439], [4.089725, 1.269225, 0.199439], [1.551275, 4.371775, -0.199439], [4.371775, 4.089725, 0.199439], [0.28203, 0.0, 1.99425], [2.53847, 2.8205, 1.99425], [1.269225, 1.551275, 4.187939], [4.089725, 1.269225, 3.789061], [1.551275, 4.371775, 4.187939], [4.371775, 4.089725, 3.789061], [-0.28203, 0.0, 5.98275], [3.10253, 2.8205, 5.98275], [0.0, 0.0, 0.0], [2.8205, 2.8205, 0.0], [0.0, 0.0, 3.9885], [2.8205, 2.8205, 3.9885], [2.8205, 0.0, 1.99425], [0.0, 2.8205, 1.99425], [2.8205, 0.0, 5.98275], [0.0, 2.8205, 5.98275]]}, "structure_after_relaxing_A": {"symbols": ["O", "O", "O", "O", "O", "O", "O", "O", "O", "O", "O", "O", "Hf", "Hf", "Hf", "Hf", "Ca", "Ca", "Ca", "Ca"], "cell": [[5.641, 0.0, 0.0], [0.0, 5.641, 0.0], [0.0, 0.0, 7.97383]], "positions": [[1.128593, 1.690148, 7.54097], [3.949093, 1.130352, 0.43286], [1.691907, 4.510648, 7.54097], [4.512407, 3.950852, 0.43286], [0.578822, 0.209228, 1.993457], [2.241678, 3.029728, 1.993457], [1.128593, 1.690148, 4.419775], [3.949093, 1.130352, 3.554055], [1.691907, 4.510648, 4.419775], [4.512407, 3.950852, 3.554055], [5.062178, -0.209228, 5.980372], [3.399322, 2.611272, 5.980372], [0.0, 0.0, -0.0], [2.8205, 2.8205, -0.0], [0.0, 0.0, 3.986915], [2.8205, 2.8205, 3.986915], [2.877977, -0.253502, 1.993457], [-0.057477, 2.566998, 1.993457], [2.763023, 0.253502, 5.980372], [0.057477, 3.074002, 5.980372]]}}, {"material": "CaHf₀.₇₅Ti₀.₂₅O₃", "is_an_ordered_model_of_an_alloy": true, "strains_along_the_cell_vectors_in_the_plane_percent": [1.08, 1.08], "principal_strains_in_the_plane_percent": [1.08, 1.08], "strain_along_the_growth_percent": -0.56, "mean_bonds_A": {"Hf–O": 2.082, "Ti–O": 1.994}, "mean_B_O_B_angles_degrees": {"in the plane": 149.7, "across the plane": 147.0}, "electronic_permittivity_r2scan": 4.42, "share_of_exact_exchange": 0.226, "orbitals_of_the_edges_r2scan": {"valence": {"O 2p": 0.985, "Hf 5p": 0.006, "Hf 4f": 0.007}, "conduction": {"O 2p": 0.036, "Hf 5d": 0.178, "Ti 3d": 0.781}}, "gap_eV": {"r²SCAN": 3.322, "HSE06": 4.522, "dielectric-dependent hybrid": 5.034, "that hybrid with spin–orbit coupling": 5.011}, "structure_before_relaxing_A": {"symbols": ["O", "O", "O", "O", "O", "O", "O", "O", "O", "O", "O", "O", "Hf", "Hf", "Hf", "Ti", "Ca", "Ca", "Ca", "Ca"], "cell": [[5.641, 0.0, 0.0], [0.0, 5.641, 0.0], [0.0, 0.0, 7.84252]], "positions": [[1.269225, 1.551275, -0.196056], [4.089725, 1.269225, 0.196056], [1.551275, 4.371775, -0.196056], [4.371775, 4.089725, 0.196056], [0.28206, 0.0, 1.96063], [2.53844, 2.8205, 1.96063], [1.269225, 1.551275, 4.117316], [4.089725, 1.269225, 3.725204], [1.551275, 4.371775, 4.117316], [4.371775, 4.089725, 3.725204], [-0.28206, 0.0, 5.88189], [3.10256, 2.8205, 5.88189], [0.0, 0.0, 0.0], [2.8205, 2.8205, 0.0], [0.0, 0.0, 3.92126], [2.8205, 2.8205, 3.92126], [2.8205, 0.0, 1.96063], [0.0, 2.8205, 1.96063], [2.8205, 0.0, 5.88189], [0.0, 2.8205, 5.88189]]}, "structure_after_relaxing_A": {"symbols": ["O", "O", "O", "O", "O", "O", "O", "O", "O", "O", "O", "O", "Hf", "Hf", "Hf", "Ti", "Ca", "Ca", "Ca", "Ca"], "cell": [[5.641, 0.0, 0.0], [0.0, 5.641, 0.0], [0.008553, 0.055033, 7.848651]], "positions": [[1.127176, 1.75713, 7.421981], [3.937374, 1.121677, 0.410378], [1.71218, 4.574357, 7.438273], [4.522377, 3.938904, 0.42667], [0.573872, 0.214152, 1.968072], [2.293639, 3.004968, 2.029451], [1.235865, 1.691722, 4.308709], [3.976058, 1.250515, 3.547957], [1.673495, 4.445518, 4.300694], [4.413688, 4.004311, 3.539942], [5.075681, -0.159119, 5.880579], [3.355915, 2.691065, 5.8192], [-0.0, 0.0, -0.0], [2.8205, 2.8205, -0.0], [0.004277, 0.027517, 3.924325], [2.824777, 2.848017, 3.924325], [2.872676, -0.247371, 2.021953], [-0.053628, 2.603361, 2.017183], [2.776877, 0.302404, 5.826698], [0.062181, 3.092672, 5.831468]]}}], "superlattice": {"thicknesses_A": {"CaHf₀.₇₅Ti₀.₂₅O₃": 21.6, "CaHfO₃": 25.9}, "atoms_held": [1, 3, 6, 8, 11, 14, 17, 20, 23, 26, 29, 31, 34, 36, 39, 42, 45, 48, 51, 53, 56, 59, 63, 66, 70, 73, 76, 79, 82, 85, 89, 92, 95, 98, 102, 105, 108, 111, 115, 118], "structure_before_relaxing_A": {"symbols": ["O", "O", "O", "O", "O", "O", "O", "O", "O", "O", "O", "O", "O", "O", "O", "O", "O", "O", "O", "O", "O", "O", "O", "O", "O", "O", "O", "O", "O", "O", "O", "O", "O", "Hf", "Hf", "Hf", "Hf", "Hf", "Hf", "Hf", "Hf", "Ti", "Ti", "Ti", "Ca", "Ca", "Ca", "Ca", "Ca", "Ca", "Ca", "Ca", "Ca", "Ca", "Ca", "O", "O", "O", "O", "O", "O", "O", "O", "O", "O", "O", "O", "O", "O", "O", "O", "O", "O", "O", "O", "O", "O", "O", "O", "O", "O", "O", "O", "O", "O", "O", "O", "O", "O", "O", "O", "O", "O", "O", "Hf", "Hf", "Hf", "Hf", "Hf", "Hf", "Hf", "Hf", "Hf", "Hf", "Hf", "Hf", "Hf", "Ca", "Ca", "Ca", "Ca", "Ca", "Ca", "Ca", "Ca", "Ca", "Ca", "Ca", "Ca", "Ca"], "cell": [[5.641, 0.0, 0.0], [0.0, 5.641, 0.0], [0.023521, 0.151341, 47.498738]], "positions": [[1.142144, 1.853438, 47.072068], [1.127176, 1.75713, 7.421981], [1.135729, 1.812163, 15.270632], [3.945927, 1.17671, 8.259029], [3.95448, 1.231743, 16.10768], [1.727148, 4.670665, 47.08836], [1.71218, 4.574357, 7.438273], [1.720733, 4.62939, 15.286924], [4.53093, 3.993937, 8.275321], [4.539483, 4.04897, 16.123972], [0.573872, 0.214152, 1.968072], [0.582425, 0.269185, 9.816723], [0.590978, 0.324218, 17.665374], [2.293639, 3.004968, 2.029451], [2.302192, 3.060001, 9.878102], [2.310745, 3.115034, 17.726753], [1.235865, 1.691722, 4.308709], [1.244418, 1.746755, 12.15736], [1.252971, 1.801788, 20.006011], [3.976058, 1.250515, 3.547957], [3.984611, 1.305548, 11.396608], [3.993164, 1.360581, 19.245259], [1.673495, 4.445518, 4.300694], [1.682048, 4.500551, 12.149345], [1.690601, 4.555584, 19.997996], [4.413688, 4.004311, 3.539942], [4.422241, 4.059344, 11.388593], [4.430794, 4.114377, 19.237244], [5.075681, 5.481881, 5.880579], [5.084234, 5.536914, 13.72923], [3.355915, 2.691065, 5.8192], [3.364468, 2.746098, 13.667851], [3.373021, 2.801131, 21.516502], [-0.0, -0.0, 0.0], [0.008553, 0.055033, 7.848651], [0.017106, 0.110066, 15.697302], [2.829053, 2.875533, 7.848651], [2.837606, 2.930566, 15.697302], [0.004277, 0.027517, 3.924325], [0.01283, 0.08255, 11.772976], [0.021383, 0.137583, 19.621627], [2.824777, 2.848017, 3.924325], [2.83333, 2.90305, 11.772976], [2.841883, 2.958083, 19.621627], [2.872676, 5.393629, 2.021953], [2.881229, 5.448662, 9.870604], [2.889782, 5.503695, 17.719255], [5.587372, 2.603361, 2.017183], [5.595925, 2.658394, 9.865834], [5.604478, 2.713427, 17.714485], [2.776877, 0.302404, 5.826698], [2.78543, 0.357437, 13.675349], [0.062181, 3.092672, 5.831468], [0.070734, 3.147705, 13.680119], [0.079287, 3.202738, 21.52877], [1.152114, 1.841489, 23.144388], [1.152114, 1.841489, 31.118218], [1.152114, 1.841489, 39.092048], [3.972614, 1.281693, 24.010108], [3.972614, 1.281693, 31.983938], [3.972614, 1.281693, 39.957768], [3.949093, 1.130352, 0.43286], [1.715428, 4.661989, 23.144388], [1.715428, 4.661989, 31.118218], [1.715428, 4.661989, 39.092048], [4.535928, 4.102193, 24.010108], [4.535928, 4.102193, 31.983938], [4.535928, 4.102193, 39.957768], [4.512407, 3.950852, 0.43286], [0.602343, 0.360569, 25.570705], [0.602343, 0.360569, 33.544535], [0.602343, 0.360569, 41.518365], [2.265199, 3.181069, 25.570705], [2.265199, 3.181069, 33.544535], [2.265199, 3.181069, 41.518365], [1.152114, 1.841489, 27.997023], [1.152114, 1.841489, 35.970853], [1.152114, 1.841489, 43.944683], [3.972614, 1.281693, 27.131303], [3.972614, 1.281693, 35.105133], [3.972614, 1.281693, 43.078963], [1.715428, 4.661989, 27.997023], [1.715428, 4.661989, 35.970853], [1.715428, 4.661989, 43.944683], [4.535928, 4.102193, 27.131303], [4.535928, 4.102193, 35.105133], [4.535928, 4.102193, 43.078963], [5.085699, 5.583113, 21.58379], [5.085699, 5.583113, 29.55762], [5.085699, 5.583113, 37.53145], [5.085699, 5.583113, 45.50528], [3.422843, 2.762613, 29.55762], [3.422843, 2.762613, 37.53145], [3.422843, 2.762613, 45.50528], [0.023521, 0.151341, 23.577248], [0.023521, 0.151341, 31.551078], [0.023521, 0.151341, 39.524908], [2.844021, 2.971841, 23.577248], [2.844021, 2.971841, 31.551078], [2.844021, 2.971841, 39.524908], [2.8205, 2.8205, 0.0], [0.023521, 0.151341, 27.564163], [0.023521, 0.151341, 35.537993], [0.023521, 0.151341, 43.511823], [2.844021, 2.971841, 27.564163], [2.844021, 2.971841, 35.537993], [2.844021, 2.971841, 43.511823], [2.901498, 5.538839, 25.570705], [2.901498, 5.538839, 33.544535], [2.901498, 5.538839, 41.518365], [5.607044, 2.718339, 25.570705], [5.607044, 2.718339, 33.544535], [5.607044, 2.718339, 41.518365], [2.786544, 0.404843, 21.58379], [2.786544, 0.404843, 29.55762], [2.786544, 0.404843, 37.53145], [2.786544, 0.404843, 45.50528], [0.080998, 3.225343, 29.55762], [0.080998, 3.225343, 37.53145], [0.080998, 3.225343, 45.50528]]}, "structure_after_relaxing_A": {"symbols": ["O", "O", "O", "O", "O", "O", "O", "O", "O", "O", "O", "O", "O", "O", "O", "O", "O", "O", "O", "O", "O", "O", "O", "O", "O", "O", "O", "O", "O", "O", "O", "O", "O", "Hf", "Hf", "Hf", "Hf", "Hf", "Hf", "Hf", "Hf", "Ti", "Ti", "Ti", "Ca", "Ca", "Ca", "Ca", "Ca", "Ca", "Ca", "Ca", "Ca", "Ca", "Ca", "O", "O", "O", "O", "O", "O", "O", "O", "O", "O", "O", "O", "O", "O", "O", "O", "O", "O", "O", "O", "O", "O", "O", "O", "O", "O", "O", "O", "O", "O", "O", "O", "O", "O", "O", "O", "O", "O", "O", "Hf", "Hf", "Hf", "Hf", "Hf", "Hf", "Hf", "Hf", "Hf", "Hf", "Hf", "Hf", "Hf", "Ca", "Ca", "Ca", "Ca", "Ca", "Ca", "Ca", "Ca", "Ca", "Ca", "Ca", "Ca", "Ca"], "cell": [[5.641, 0.0, 0.0], [0.0, 5.641, 0.0], [0.023521, 0.151341, 47.498738]], "positions": [[1.151043, 1.843222, 47.066954], [1.127176, 1.75713, 7.421981], [1.135232, 1.809794, 15.273761], [3.945927, 1.17671, 8.259029], [3.953564, 1.228973, 16.111731], [1.707209, 4.651565, 47.080258], [1.71218, 4.574357, 7.438273], [1.720674, 4.628015, 15.290079], [4.53093, 3.993937, 8.275321], [4.539288, 4.045871, 16.128367], [0.567014, 0.21289, 1.958245], [0.582425, 0.269185, 9.816723], [0.584849, 0.31761, 17.674658], [2.29474, 3.005624, 2.03734], [2.302192, 3.060001, 9.878102], [2.311439, 3.109867, 17.731659], [1.237088, 1.691376, 4.3069], [1.244418, 1.746755, 12.15736], [1.248594, 1.798122, 20.013818], [3.976856, 1.250389, 3.550847], [3.984611, 1.305548, 11.396608], [3.988524, 1.351686, 19.257485], [1.676654, 4.448579, 4.299436], [1.682048, 4.500551, 12.149345], [1.688312, 4.549177, 20.005275], [4.416852, 4.001971, 3.542067], [4.422241, 4.059344, 11.388593], [4.428074, 4.109344, 19.250252], [5.078193, 5.482711, 5.878788], [5.084234, 5.536914, 13.72923], [3.356326, 2.691481, 5.820713], [3.364468, 2.746098, 13.667851], [3.369079, 2.794059, 21.521636], [-0.014472, 0.00465, -0.019627], [0.008553, 0.055033, 7.848651], [0.016448, 0.107716, 15.701774], [2.829053, 2.875533, 7.848651], [2.837307, 2.928255, 15.700221], [0.005707, 0.027029, 3.919879], [0.01283, 0.08255, 11.772976], [0.019021, 0.131896, 19.636588], [2.827302, 2.846958, 3.927283], [2.83333, 2.90305, 11.772976], [2.838633, 2.9527, 19.629534], [2.866415, 5.393066, 2.03427], [2.881229, 5.448662, 9.870604], [2.888031, 5.50006, 17.72492], [5.59119, 2.603485, 2.020416], [5.595925, 2.658394, 9.865834], [5.603234, 2.709539, 17.722601], [2.777948, 0.30205, 5.828159], [2.78543, 0.357437, 13.675349], [0.06264, 3.093545, 5.83111], [0.070734, 3.147705, 13.680119], [0.074314, 3.193976, 21.539249], [1.143497, 1.859421, 23.135959], [1.152114, 1.841489, 31.118218], [1.15233, 1.84187, 39.091967], [3.98174, 1.297785, 23.980171], [3.972614, 1.281693, 31.983938], [3.973291, 1.282212, 39.957552], [3.927927, 1.109974, 0.424105], [1.739946, 4.689897, 23.140611], [1.715428, 4.661989, 31.118218], [1.715318, 4.6615, 39.091657], [4.540442, 4.10544, 23.992691], [4.535928, 4.102193, 31.983938], [4.535734, 4.103149, 39.957721], [4.522158, 3.940021, 0.427436], [0.606944, 0.366481, 25.569448], [0.602343, 0.360569, 33.544535], [0.605915, 0.361291, 41.516408], [2.269465, 3.184774, 25.551638], [2.265199, 3.181069, 33.544535], [2.265492, 3.181944, 41.520823], [1.152753, 1.844201, 27.991774], [1.152114, 1.841489, 35.970853], [1.15595, 1.838832, 43.947931], [3.972714, 1.285941, 27.11894], [3.972614, 1.281693, 35.105133], [3.978024, 1.286415, 43.075259], [1.711508, 4.661482, 27.992567], [1.715428, 4.661989, 35.970853], [1.715687, 4.661099, 43.949333], [4.534017, 4.107991, 27.120297], [4.535928, 4.102193, 35.105133], [4.535911, 4.103601, 43.076163], [5.101656, 5.586921, 21.60104], [5.085382, 5.585831, 29.555], [5.085699, 5.583113, 37.53145], [5.079348, 5.582465, 45.495289], [3.42053, 2.765141, 29.551448], [3.422843, 2.762613, 37.53145], [3.422937, 2.763756, 45.513166], [0.038949, 0.152521, 23.582168], [0.023521, 0.151341, 31.551078], [0.024147, 0.151726, 39.524054], [2.840269, 2.981491, 23.552094], [2.844021, 2.971841, 31.551078], [2.843752, 2.972146, 39.526122], [2.825416, 2.816659, 0.01088], [0.022169, 0.155207, 27.561197], [0.023521, 0.151341, 35.537993], [0.025788, 0.151134, 43.506878], [2.843195, 2.975959, 27.55327], [2.844021, 2.971841, 35.537993], [2.846212, 2.971464, 43.51557], [2.908654, 5.546128, 25.545884], [2.901498, 5.538839, 33.544535], [2.904608, 5.539103, 41.519316], [5.605075, 2.724702, 25.555855], [5.607044, 2.718339, 33.544535], [5.606614, 2.71925, 41.517707], [2.799599, 0.404217, 21.524654], [2.784135, 0.406161, 29.552853], [2.786544, 0.404843, 37.53145], [2.779429, 0.403944, 45.518109], [0.082207, 3.225702, 29.553974], [0.080998, 3.225343, 37.53145], [0.084784, 3.225034, 45.508631]]}}, "run_times": ["r²SCAN relaxation of a strained layer in the DFT code, 4 runs (20 atoms): 33 to 130 s each on 16 vCPUs (AMD EPYC, Intel Xeon).", "r²SCAN bands and permittivity of a strained layer in the DFT code, 2 runs (20 atoms): 68 to 194 s each on 16 vCPUs (AMD EPYC, Intel Xeon).", "r²SCAN, HSE06, dielectric-dependent hybrid and spin–orbit levels of a strained layer in the DFT code, 2 runs (20 atoms): 170 to 323 s each on 16 vCPUs (AMD EPYC, Intel Xeon).", "r²SCAN relaxation of the superlattice (120 atoms): 421 s on 16 vCPUs (Intel Xeon)."]}